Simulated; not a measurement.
{"formula": "Hf2TaFe3", "space_group": "P4/mmm", "property": "magnetic moments under pressure", "method": {"name": "r²SCAN, from cells of slightly less and more volume with the shape and atoms relaxed, at 0 K", "program": "dft", "known_error": "In our tests of r²SCAN on three strongly magnetic metals, the net moment's fall with pressure was within 12% of the measured one in two of them, but three times too small in YFe₂, and in 29 crystals whose d ln m/d ln V was 1 or more, another meta-GGA found no magnetic order in half, and typically differed by a factor of two in the rest."}, "notes": ["The values leave out spin–orbit coupling.", "The remaining notes are on the crystal's structure and ground state.", "r²SCAN puts the magnetic metals Cr, Fe and Co too low in energy beside many of their compounds, so one that has been made can seem unstable, most of all where that element is among its competing phases.", "r²SCAN can give a metal moments that are too large, or that the real one lacks, and can choose the wrong order."], "caution": "The crystal's structure or ground state is in some doubt; see the notes after the results.", "structure": {"cell": {"a": 3.096, "c": 9.44}, "sites": [["Hf", "2g", 0, 0, 0.3328], ["Ta", "1a", 0, 0, 0], ["Fe", "1d", 0.5, 0.5, 0.5], ["Fe", "2h", 0.5, 0.5, 0.156]], "relaxed_in": "r²SCAN", "starting_structure": "a calculated one from the Alexandria database"}, "values": {"log_moment_slope_with_log_volume": 2.31, "hydrostatic_bulk_modulus_GPa": 175}, "ground_state": {"method": "r²SCAN", "program": "dft", "energy_above_hull_meV_per_atom": 87, "magnetic_order": "antiferromagnetic"}, "notes_on_the_results": {"notes": ["With 2% less and more volume (steps of 0.02 in ln V), and the shape and atoms relaxed, in the same magnetic order, the pressure changes by +3.66 and −3.35 GPa, which is a bulk modulus of 175 GPa. Each 1% of volume changes a by 0.33% and c by 0.34%.", "The integral of the spin density's size, which is 0.78 μB per atom, changes by −4.51% when squeezed and by +4.73% when stretched, so d ln m/d ln V is 2.31.", "The remaining notes are on the crystal's structure and ground state.", "In its magnetic order, a distortion strains the crystal by up to 1.0%, which is averaged out in the structure that is given."]}, "run_times": {"this_property": ["r²SCAN relaxation in a fixed cell, 6 runs (12 atoms, 480 k-points, spin-polarised): from 42 s (1 step) to 98 s (4 steps) on 16 vCPUs (AMD EPYC), summing to 7.2 min."]}}